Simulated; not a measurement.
{"title": "SiCl₂(g) + H* → SiHCl₂*, at a surface Si atom on H-covered Si(001)-2×1", "sort": "insertion in a surface bond", "process": "epitaxy on Si from the vapour, or its doping, pretreatment or contamination", "equation": "SiCl₂(g) + H* → SiHCl₂*", "surface": "H-covered Si(001)-2×1: rows of dimers, eight to a cell. Each dangling bond bears H. The site is a surface Si atom. In the equation, * marks a group on the surface.", "molecules": ["dichlorosilylene"], "series": [{"series": "insertion in a surface bond, as the reaction changes (crystal: Si; face: (001)-2×1; cover of the other sites: H; at a surface Si atom)", "what_changes": "the reaction", "here": "SiCl₂(g) + H* → SiHCl₂*"}, {"series": "insertion in a surface bond, as the crystal changes (reaction: SiCl₂(g) + H* → SiHCl₂*; face: (001)-2×1; cover of the other sites: H)", "what_changes": "the crystal", "here": "Si, at a surface Si atom"}, {"series": "insertion in a surface bond, as the crystal changes (reaction: SiCl₂(g) + H* → SiHCl₂*; face: (001)-2×1; cover of the other sites: H; strain: that of growth on Si; at a surface Si atom)", "what_changes": "the crystal", "here": "Si"}, {"series": "insertion in a surface bond, as the face changes (reaction: SiCl₂(g) + H* → SiHCl₂*; crystal: Si; cover of the other sites: H)", "what_changes": "the face", "here": "(001)-2×1, at a surface Si atom"}, {"series": "insertion in a surface bond, as the site's atoms change (reaction: SiCl₂(g) + H* → SiHCl₂*; crystal: Si; face: (001)-2×1; cover of the other sites: H)", "what_changes": "the site's atoms", "here": "at a surface Si atom"}, {"series": "insertion in a surface bond, as the strain changes (reaction: SiCl₂(g) + H* → SiHCl₂*; crystal: Si; face: (001)-2×1; cover of the other sites: H; at a surface Si atom)", "what_changes": "the strain", "here": "none"}, {"series": "insertion in a surface bond, as a guest atom changes (reaction: SiCl₂(g) + H* → SiHCl₂*; crystal: Si; face: (001)-2×1; cover of the other sites: H; at a surface Si atom)", "what_changes": "a guest atom", "here": "none"}], "method": {"slab": "The slab has 7 atomic layers, and was built at the bulk's r²SCAN+rVV10 lattice constants. Its lowest two layers are held, as is the underside's ending of H. The top's reconstruction and cover were chosen, and weren't tested against others. For this record DFT relaxed all but the 64 held atoms of the slab's 160 (Si₁₁₂H₄₈), in a periodic cell of 15.37 by 15.37 Å at 90° (2.36 nm²) that is 25 Å high.", "dft": "Plane-wave PAW DFT in our DFT code, with a cutoff of 510 eV (around which the plane waves fade out), the single k-point (0.25, 0.25), Gaussian smearing of 0.02 eV and a dipole correction. Each gas is one molecule in a box, at the same cutoff. Structures were converged on r²SCAN+rVV10's own forces, to 0.03 eV/Å unless a doubt says otherwise, by our optimiser, in which a learned potential only chooses the next point. Each energy is then a single point with a search for lower electronic states, magnetic ones included. The values in HSE06-D3(BJ), rev-vdW-DF2, RPBE and ωB97M-V are such single points on r²SCAN+rVV10's structures, and not those methods' own minima or saddles. RPBE has no dispersion term, so can put a state that dispersion binds, as it does a large adsorbed molecule, far too high.", "search": "Paths were searched with the potential PET-MAD (PET-MAD-S 1.6, learned from r²SCAN without spin), with D3(BJ) added. From 1 choice of reacting atoms it relaxed 112 poses with the bonds half made, tried to climb from 19 of them to saddles, and drove the bonds from 10 other starts, and found 17 paths, repeats included. 3 of the lowest paths were then tried in DFT. The record gives one that runs downhill from the gas if there is one, and otherwise the lowest, preferring those without side reactions. Each saddle has a negative curvature in DFT, and was followed down on both sides. A lower path, or another reaction altogether, may exist. Any barrier between the gas and the path's start wasn't searched for in DFT.", "zero_point_terms": "They are harmonic, from the vibrations of 9 atoms at and around the reacting bonds, with all the others held. Each is for r²SCAN+rVV10's own states, and needn't suit a method whose value is between others.", "warnings": "The optimiser's points go through the program's interface for dynamics, which can warn of a trajectory's energy whenever the search jumps to an unrelated structure. A real change of electronic state at a given structure shows against its single point, and is then listed as a doubt."}, "known_errors": ["This sort of step hasn't been checked against measurements. Where 17 of our saddles' energies from the gas were set against experiments, mostly for small molecules on silicon and metals, r²SCAN+rVV10 was off by 0.38 eV on average (70% of their mean size), and too low in 16. On the same structures the error was 0.30 eV (55%) in rev-vdW-DF2, 0.28 eV (51%) in RPBE.", "In 94 random steps of this kind, a second search with two to four times the tries found a path more than 0.1 eV lower, or one with no barrier, in 6, where barriers averaged 1.0 eV. Six slower ones hadn't ended, and neither search can find a mechanism that wasn't among its routes.", "On our structures, mostly of non-metals, VASP's single points repeated 133 of r²SCAN+rVV10's barriers to 0.008 eV on average (1% of their mean size), and 159 reaction energies to 0.012 eV (1%). A finer k-mesh moved such values by under 0.01 eV on average (under 1%), and by 0.17 eV at most.", "Energies are electronic ones, extrapolated to no smearing, with no zero-point, thermal or entropy terms and no spin–orbit coupling. They hold for this slab and coverage, and the slab's size wasn't varied for this case."], "reacting_bonds": {"site_and_mechanism": "the Si atom enters the Si–H bond", "bonds_to_form": ["Si161–Si11", "Si161–H159"], "bonds_to_break": ["Si11–H159"]}, "outcome": "One saddle was found on the path.", "values": [{"quantity": "barrier", "definition": "The energy of the saddle less that of the path's start.", "eV": {"r²SCAN+rVV10": 0.56, "HSE06-D3(BJ)": 0.74, "rev-vdW-DF2": 0.65, "RPBE": 0.47, "ωB97M-V": 0.81}, "agreement": "The slab's 4 methods with dispersion span 0.25 eV, or 45% of r²SCAN+rVV10's value.", "zero_point_term_to_add_eV": {"r²SCAN+rVV10": -0.02}}, {"quantity": "saddle's energy from the gas", "definition": "The energy of the saddle less that of the reactants apart. It's negative where the saddle lies below the gas's level.", "eV": {"r²SCAN+rVV10": -0.07, "HSE06-D3(BJ)": -0.2, "rev-vdW-DF2": 0.09, "RPBE": 0.76, "ωB97M-V": 0.26}, "agreement": "The slab's 4 methods with dispersion disagree on the sign, and span 0.46 eV. RPBE, without dispersion, has the opposite sign to r²SCAN+rVV10.", "zero_point_term_to_add_eV": {"r²SCAN+rVV10": -0.01}}, {"quantity": "reverse barrier", "definition": "The energy of the saddle less that of the path's end.", "eV": {"r²SCAN+rVV10": 1.96, "HSE06-D3(BJ)": 1.98, "rev-vdW-DF2": 1.83, "RPBE": 1.83, "ωB97M-V": 2.09}, "agreement": "The slab's 4 methods with dispersion span 0.26 eV, or 13% of r²SCAN+rVV10's value.", "zero_point_term_to_add_eV": {"r²SCAN+rVV10": -0.08}}, {"quantity": "largest rise", "definition": "Each method's own largest rise from one state to a later one, between the reactants and the products, among the states that it calculated. In r²SCAN+rVV10 it's from the path's start to the saddle.", "eV": {"r²SCAN+rVV10": 0.56, "HSE06-D3(BJ)": 0.74, "rev-vdW-DF2": 0.65, "RPBE": 0.76, "ωB97M-V": 0.81}, "agreement": "The slab's 4 methods with dispersion span 0.25 eV, or 45% of r²SCAN+rVV10's value.", "zero_point_term_to_add_eV": {"r²SCAN+rVV10": -0.02}}, {"quantity": "adsorption energy", "definition": "The energy of the path's start less that of the reactants apart. It's negative where the gas binds, before it reacts. Only places near the reacting sites were searched.", "eV": {"r²SCAN+rVV10": -0.63, "HSE06-D3(BJ)": -0.94, "rev-vdW-DF2": -0.56, "RPBE": 0.28, "ωB97M-V": -0.55}, "agreement": "The slab's 4 methods with dispersion agree on the sign, and span 0.39 eV, or 62% of r²SCAN+rVV10's value. RPBE, without dispersion, has the opposite sign to r²SCAN+rVV10.", "zero_point_term_to_add_eV": {"r²SCAN+rVV10": 0.02}}, {"quantity": "reaction energy", "definition": "The energy of the path's end less that of the reactants apart. It's negative where the step releases energy. The product is the minimum in which this path ends, and may not be the lowest.", "eV": {"r²SCAN+rVV10": -2.03, "HSE06-D3(BJ)": -2.18, "rev-vdW-DF2": -1.74, "RPBE": -1.07, "ωB97M-V": -1.83}, "agreement": "The slab's 4 methods with dispersion agree on the sign, and span 0.44 eV, or 22% of r²SCAN+rVV10's value. RPBE, without dispersion, has the same sign as r²SCAN+rVV10.", "zero_point_term_to_add_eV": {"r²SCAN+rVV10": 0.07}}], "rate_constants": {"about": "log₁₀ of rates in s⁻¹ over one saddle at one site, by harmonic transition-state theory. Each takes its method's energies, and r²SCAN+rVV10's quantum vibrations of the atoms that the zero-point terms cover, with those under 50 cm⁻¹ raised to that. The spread is that of the methods with dispersion. It isn't the whole error, since tunnelling, other paths, anharmonic motion and the other atoms' entropy are left out. None is given where a barrier is too low for the theory, or from a molecule that the method binds by under 3kT. They haven't been checked against measurements, and aren't rates of growth or etching.", "tables": [{"of": "From the gas over the saddle. It's for a free site and an ideal gas at 1 Torr, and holds while adsorbed molecules mostly desorb again. None is given where they would mostly fill the site.", "rates": [{"celsius": 400, "log10_per_second": {"r²SCAN+rVV10": 1.5, "HSE06-D3(BJ)": 2.4, "rev-vdW-DF2": 0.2, "RPBE": -4.7, "ωB97M-V": -1.0}, "spread_in_decades": 3.4}, {"celsius": 600, "log10_per_second": {"r²SCAN+rVV10": 1.5, "HSE06-D3(BJ)": 2.3, "rev-vdW-DF2": 0.6, "RPBE": -3.3, "ωB97M-V": -0.4}, "spread_in_decades": 2.7}, {"celsius": 800, "log10_per_second": {"r²SCAN+rVV10": 1.6, "HSE06-D3(BJ)": 2.2, "rev-vdW-DF2": 0.8, "RPBE": -2.3, "ωB97M-V": 0.0}, "spread_in_decades": 2.2}, {"celsius": 1000, "log10_per_second": {"r²SCAN+rVV10": 1.7, "HSE06-D3(BJ)": 2.2, "rev-vdW-DF2": 1.0, "RPBE": -1.6, "ωB97M-V": 0.4}, "spread_in_decades": 1.8}]}, {"of": "From the path's start over the saddle. The molecule can desorb instead, so this doesn't rank gases by how readily they react.", "rates": [{"celsius": 400, "log10_per_second": {"r²SCAN+rVV10": 8.3, "HSE06-D3(BJ)": 7.0, "rev-vdW-DF2": 7.6, "RPBE": null, "ωB97M-V": 6.4}, "spread_in_decades": 1.9}, {"celsius": 600, "log10_per_second": {"r²SCAN+rVV10": 9.2, "HSE06-D3(BJ)": 8.2, "rev-vdW-DF2": 8.7, "RPBE": null, "ωB97M-V": 7.8}, "spread_in_decades": 1.4}, {"celsius": 800, "log10_per_second": {"r²SCAN+rVV10": 9.8, "HSE06-D3(BJ)": 9.0, "rev-vdW-DF2": 9.4, "RPBE": null, "ωB97M-V": 8.6}, "spread_in_decades": 1.2}, {"celsius": 1000, "log10_per_second": {"r²SCAN+rVV10": 10.2, "HSE06-D3(BJ)": 9.5, "rev-vdW-DF2": 9.8, "RPBE": null, "ωB97M-V": 9.2}, "spread_in_decades": 1.0}]}, {"of": "Backwards from the path's end over the saddle.", "rates": [{"celsius": 400, "log10_per_second": {"r²SCAN+rVV10": -1.1, "HSE06-D3(BJ)": -1.3, "rev-vdW-DF2": -0.1, "RPBE": -0.1, "ωB97M-V": -2.1}, "spread_in_decades": 2.0}, {"celsius": 600, "log10_per_second": {"r²SCAN+rVV10": 2.2, "HSE06-D3(BJ)": 2.1, "rev-vdW-DF2": 2.9, "RPBE": 2.9, "ωB97M-V": 1.4}, "spread_in_decades": 1.5}, {"celsius": 800, "log10_per_second": {"r²SCAN+rVV10": 4.3, "HSE06-D3(BJ)": 4.2, "rev-vdW-DF2": 4.9, "RPBE": 4.9, "ωB97M-V": 3.6}, "spread_in_decades": 1.3}, {"celsius": 1000, "log10_per_second": {"r²SCAN+rVV10": 5.7, "HSE06-D3(BJ)": 5.6, "rev-vdW-DF2": 6.2, "RPBE": 6.2, "ωB97M-V": 5.2}, "spread_in_decades": 1.0}]}]}, "states": {"about": "All of these are r²SCAN+rVV10's, unless a key names another method. An atom's number is its place in the cell, and a bonded neighbour is any atom within about 1.3 times the sum of the covalent radii, which at a saddle can be a mere contact. Energies count from the surface before the step, with any arriving gas far away. An imaginary wavenumber is from DFT's curvature along a direction that the optimiser's model gave, so its size is a lower limit. Stiff vibrations are the harmonic ones above 1300 cm⁻¹, of the atoms around the reacting bonds alone. Bader's charges are left out where their basins were doubtful, and on a slab with covalent bonds between like atoms, where their signs can mislead. Löwdin's are on another scale, and are too positive by the electrons that their orbitals miss, as their mean shows. A slab's gap and edges are those of the whole thin slab at its k-points, surface states and underside included, so they aren't the material's own. Those points omit Γ, so they can overstate even the slab's gap, and serve only to compare states. Where a molecule has no bound empty level, its LUMO is a state of its box. The dipole is the whole cell's, and is positive where its positive end is on top.", "in_order": [{"state": "the surface before the step", "is": "a minimum", "lengths_Å": {"Si11–H159": 1.49}, "stiff_vibrations_per_cm": [2154, 2161], "bonded_neighbours_Å": {"Si11": "H159 1.49, Si27 2.36, Si23 2.36, Si12 2.41", "H159": "Si11 1.49"}, "loewdin_charges_e": {"Si11": 0.15, "H159": -0.04, "mean of all atoms": 0.04}, "gap_eV": {"r²SCAN+rVV10": 1.98, "HSE06-D3(BJ)": 2.43}, "band_edges_from_the_vacuum_eV": {"r²SCAN+rVV10": {"highest_filled": -5.37, "lowest_empty": -3.4}, "HSE06-D3(BJ)": {"highest_filled": -5.62, "lowest_empty": -3.19}}, "dipole_e_Å": 0.21}, {"state": "the arriving gas", "is": "a molecule of SiCl₂", "bonded_neighbours_Å": {"Si161": "Cl162 2.08, Cl163 2.08"}, "loewdin_charges_e": {"Si161": 0.6, "mean of all atoms": 0.06}, "homo_lumo_gap_eV": {"r²SCAN+rVV10": 3.3, "HSE06-D3(BJ)": 4.12}}, {"state": "the path's start", "is": "a minimum", "energy_eV": -0.63, "lengths_Å": {"Si161–Si11": 2.9, "Si161–H159": 2.26, "Si11–H159": 1.51}, "stiff_vibrations_per_cm": [2048, 2160], "bonded_neighbours_Å": {"Si11": "H159 1.51, Si27 2.35, Si23 2.35, Si12 2.42, Si161 2.90", "H159": "Si11 1.51", "Si161": "Cl162 2.10, Cl163 2.10, Si11 2.90, Si10 2.90"}, "loewdin_charges_e": {"Si11": 0.15, "H159": -0.03, "Si161": 0.53, "mean of all atoms": 0.04}, "gap_eV": {"r²SCAN+rVV10": 1.91, "HSE06-D3(BJ)": 2.37}, "dipole_e_Å": -0.06, "other_bonds_since_the_reactants": "Si10–Si161 formed"}, {"state": "the saddle", "is": "a saddle", "energy_eV": -0.07, "lengths_Å": {"Si161–Si11": 2.34, "Si161–H159": 1.64, "Si11–H159": 1.91}, "angles_deg": {"H159–Si11–Si161": 44, "Si11–H159–Si161": 82}, "imaginary_wavenumber_per_cm": 420, "stiff_vibrations_per_cm": [1561, 2156], "bonded_neighbours_Å": {"Si11": "Si161 2.34, Si27 2.34, Si23 2.34, Si12 2.46", "H159": "Si161 1.64", "Si161": "H159 1.64, Cl163 2.07, Cl162 2.07, Si11 2.34"}, "loewdin_charges_e": {"Si11": 0.19, "H159": -0.03, "Si161": 0.53, "mean of all atoms": 0.04}, "gap_eV": {"r²SCAN+rVV10": 1.63, "HSE06-D3(BJ)": 2.09}, "dipole_e_Å": -0.04}, {"state": "the path's end", "is": "a minimum", "energy_eV": -2.03, "lengths_Å": {"Si161–Si11": 2.35, "Si161–H159": 1.48, "Si11–H159": 3.29}, "stiff_vibrations_per_cm": [2157, 2227], "bonded_neighbours_Å": {"Si11": "Si161 2.35, Si27 2.36, Si23 2.36, Si12 2.42", "H159": "Si161 1.48", "Si161": "H159 1.48, Cl163 2.06, Cl162 2.06, Si11 2.35"}, "loewdin_charges_e": {"Si11": -0.03, "H159": -0.07, "Si161": 0.8, "mean of all atoms": 0.04}, "gap_eV": {"r²SCAN+rVV10": 1.97, "HSE06-D3(BJ)": 2.42}, "dipole_e_Å": 0.13}]}, "structures": {"about": "Positions in Å of the reacting groups and the atoms that hold them, with the vacuum along +z. The slab is periodic in its plane, so two bonded atoms may be printed a cell apart. The minima and saddles are r²SCAN+rVV10's.", "the path's start": "Si10 3.10 7.69 14.95; Si11 8.44 7.69 14.95; Si12 10.86 7.69 14.97; Si23 7.80 5.75 13.77; Si27 7.80 9.63 13.78; H159 8.01 7.69 16.40; Si161 5.77 7.69 16.08; Cl162 5.77 9.33 17.39; Cl163 5.77 6.04 17.38", "the saddle": "Si10 3.13 7.69 15.00; Si11 8.29 7.69 14.88; Si12 10.75 7.69 15.00; Si23 7.79 5.72 13.72; Si27 7.78 9.66 13.72; H159 8.25 7.73 16.79; Si161 6.63 7.70 16.53; Cl162 6.17 9.39 17.62; Cl163 6.22 6.04 17.69", "the path's end": "Si10 3.11 7.68 15.00; Si11 8.39 7.69 14.97; Si12 10.81 7.69 14.99; Si23 7.79 5.75 13.77; Si27 7.79 9.63 13.76; H159 8.24 7.79 18.25; Si161 7.35 7.72 17.07; Cl162 6.09 9.35 17.19; Cl163 6.18 6.05 17.31"}, "run_times": ["relaxations with the learned potential PET-MAD and D3(BJ) (160 atoms): 26 s on 8 vCPUs (AMD EPYC).", "search for the step's paths with the learned potential PET-MAD and D3(BJ) (163 atoms): 3,485 s on 16 vCPUs (AMD EPYC).", "r²SCAN+rVV10 relaxation in our DFT code, with the learned potential PET-MAD choosing the steps, 4 runs (160 to 163 atoms): 40 to 89 s each on 16 vCPUs (AMD EPYC, Intel Xeon).", "r²SCAN+rVV10 single point in our DFT code, with a search for lower electronic states, 7 runs (160 to 163 atoms): 107 to 193 s each on 16 vCPUs (AMD EPYC).", "r²SCAN+rVV10 relaxation of a molecule in our DFT code, with the learned potential PET-MAD choosing the steps (3 atoms): 15 s on 8 vCPUs (AMD EPYC).", "r²SCAN+rVV10 single point of a molecule in our DFT code, with a search for lower electronic states (3 atoms): 24 s on 8 vCPUs (AMD EPYC).", "r²SCAN+rVV10 search for saddles and their ends in our DFT code, with the learned potential PET-MAD choosing the steps (163 atoms): 997 s on 16 vCPUs (AMD EPYC).", "rev-vdW-DF2 single point of a molecule in our DFT code, with a search for lower electronic states (3 atoms): 11 s on 8 vCPUs (AMD EPYC).", "RPBE single point of a molecule in our DFT code, with a search for lower electronic states (3 atoms): 6 s on 8 vCPUs (AMD EPYC).", "HSE06-D3(BJ) single point of a molecule in our DFT code, with a search for lower electronic states (3 atoms): 16 s on 8 vCPUs (AMD EPYC).", "ωB97M-V single point of a molecule in our DFT code, with a search for lower electronic states (3 atoms): 31 s on 8 vCPUs (AMD EPYC).", "rev-vdW-DF2 single point in our DFT code, with a search for lower electronic states (160 atoms): 52 s on 16 vCPUs (AMD EPYC).", "RPBE single point in our DFT code, with a search for lower electronic states (160 atoms): 42 s on 16 vCPUs (AMD EPYC).", "HSE06-D3(BJ) single point in our DFT code, with a search for lower electronic states (160 atoms): 21 s on one H200.", "ωB97M-V single point in our DFT code, with a search for lower electronic states (160 atoms): 59 s on one H100.", "rev-vdW-DF2 single points on 3 structures in our DFT code, with a search for lower electronic states (163 atoms): 176 s on 16 vCPUs (AMD EPYC).", "RPBE single points on 3 structures in our DFT code, with a search for lower electronic states (163 atoms): 224 s on 16 vCPUs (AMD EPYC).", "HSE06-D3(BJ) single points on 3 structures in our DFT code, with a search for lower electronic states (163 atoms): 81 s on one H200.", "ωB97M-V single points on 3 structures in our DFT code, with a search for lower electronic states (163 atoms): 193 s on one H200.", "r²SCAN+rVV10 force constants by finite differences in our DFT code, 4 runs (160 to 163 atoms): 325 to 845 s each on 16 vCPUs (AMD EPYC).", "r²SCAN+rVV10 force constants by finite differences in our DFT code (3 atoms): 42 s on 8 vCPUs (AMD EPYC)."]}